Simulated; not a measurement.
{"formula": "Tl2PaBr4Cl2", "space_group": "C2/m", "property": "orbital make-up of the electronic states", "method": {"name": "r²SCAN+rVV10, with Löwdin's projections of the states", "program": "our DFT code", "known_error": "In our tests on 61 crystals, our DFT code and VASP agreed within 0.05 eV on a centre and 1 point on a share nine times in ten, but another choice of orbitals often changes a share by 10 to 60% of itself, and typically moves a centre by 0.1 eV, or by 0.3 for an early metal's d and 0.7 for a metal's p."}, "notes": ["Our DFT code projects the states on free atoms' orbitals, made orthogonal by Löwdin's method, and our own script averages over energy, so counts and shares are approximate.", "A shell's centre is the mean energy of the middle 80% of its filled states, over all its element's atoms, and its marks are the means around their 10% and 90% points. Its count includes its share of the bonds, so a formally empty shell has one too.", "Energies are from the valence-band top, and states are counted down to −12 eV, or −17 for Tl 6s, Tl 6p, Pa 6d, Br 4p and Cl 3p. A shell may have gaps between its marks, so its centre is a mean and needn't be a level. Weight in a distant band can pull a mark far out, and the centre too.", "In reality the 5f states of Pa are much changed by spin–orbit coupling and by correlation, which are left out, so their figures are only a rough guide.", "The shares of the highest filled and the lowest empty state are means over any states that are degenerate with them. Those within 0.3 eV can differ, since a flatter band nearby can outweigh that state.", "The rest of the states lies in shells that aren't named, such as most elements' outer s, or in no orbital, as between the atoms. Most metals' empty p shells aren't projected on, so their neighbours' counts and shares take in part of that weight.", "The d shell of Pa is wide enough to take in part of the neighbours' states, so its weight in the filled states can be too high.", "These states are calculated without spin–orbit coupling, which would split Br 4p and Tl 6p.", "The remaining notes are on the crystal's structure and ground state.", "Few compounds of Pa have been made, so a missing competing phase is likelier than usual.", "A partly filled 5f shell has several states in r²SCAN, and a calculation can end in one that is up to 0.1 eV per atom above the lowest, with another gap and another ranking of the magnetic orders.", "r²SCAN puts the filled 5f levels of protactinium too high and the empty ones too low, so the real gap may be much wider than r²SCAN's, as it was by 1.5 to 2 eV in our tests of three dioxides.", "With spin–orbit coupling a gap in r²SCAN+rVV10 is usually too narrow, so it needn't be nearer the real one than the gap without.", "r²SCAN+rVV10 can choose the wrong magnetic order, or give one to a crystal that really has none."], "caution": "The crystal's structure or ground state is in some doubt; see the notes after the results.", "values": {"filled_shells": {"Tl 6s": {"electrons_per_atom": 2.0, "centre_eV": -5.49, "lower_mark_eV": -6.5, "upper_mark_eV": -2.8}, "Tl 6p": {"electrons_per_atom": 0.7, "centre_eV": null, "lower_mark_eV": null, "upper_mark_eV": -3.2}, "Pa 6d": {"electrons_per_atom": 2.3, "centre_eV": null, "lower_mark_eV": null, "upper_mark_eV": -3.6}, "Pa 5f": {"electrons_per_atom": 1.8, "centre_eV": -1.48, "lower_mark_eV": -3.9, "upper_mark_eV": 0.0}, "Br 4p": {"electrons_per_atom": 5.2, "centre_eV": -3.59, "lower_mark_eV": -5.0, "upper_mark_eV": -2.8}, "Cl 3p": {"electrons_per_atom": 5.3, "centre_eV": -4.1, "lower_mark_eV": -5.3, "upper_mark_eV": -3.0}}, "shares_within_0.3_eV_of_the_valence_band_top_percent": {"Pa 5f": 99, "Tl 6p": 1}, "shares_within_0.3_eV_of_the_conduction_band_bottom_percent": {"Pa 5f": 85, "Br 4p": 8, "Cl 3p": 3, "Tl 6p": 2, "the rest": 3}, "shares_of_the_highest_filled_state_percent": {"Pa 5f": 99, "Tl 6s": 1}, "shares_of_the_lowest_empty_state_percent": {"Pa 5f": 86, "Br 4p": 8, "Tl 6p": 2, "Cl 3p": 1, "the rest": 3}, "other_spins_edge_below_the_valence_band_top_eV": 2.48, "other_spins_edge_above_the_conduction_band_bottom_eV": 0.2, "top_and_bottom_have_opposite_spins": false}, "structure": {"cell": {"a": 12.714, "b": 7.567, "c": 7.736, "beta": 127.74}, "sites": [["Tl", "4i", 0.2427, 0, 0.7416], ["Pa", "2a", 0, 0, 0], ["Br", "8j", 0.0453, 0.2572, 0.7913], ["Cl", "4i", 0.2527, 0, 0.3332]], "relaxed_in": "r²SCAN+rVV10", "starting_structure": "a calculated one from the Alexandria database"}, "ground_state": {"method": "r²SCAN+rVV10", "program": "our DFT code", "energy_above_hull_meV_per_atom": 8, "magnetic_order": "ferromagnetic", "kind_of_order_is_decided_in_this_method": false}, "notes_on_the_results": {"notes": ["Part of Tl 6p lies far down, among the s bands, which pull its lower mark down to −15.8 eV, and can pull its centre too, which comes out at −5.83 eV, so neither is given as a value.", "Part of Pa 6d lies far down, among the s bands, which pull its lower mark down to −16.1 eV, and can pull its centre too, which comes out at −6.39 eV, so neither is given as a value.", "The remaining notes are on the crystal's structure and ground state.", "The crystal's relaxation moved far from the starting structure.", "The ground state's moments on protactinium are the spins alone, without the orbital moments that spin–orbit coupling brings. The real moments on protactinium, and their order, may be quite different, or they may vanish.", "The magnetic order is undecided, since the lowest states are too close to rank with confidence. The spins lie 7.4 Å or more apart and hardly couple, so they would be paramagnetic at all but the lowest temperatures.", "The gap depends on the order: in r²SCAN+rVV10 and on the same k-points, another state, with opposed spins and no net moment, has a gap that is 0.08 eV wider."]}, "run_times": {"this_property": ["Our DFT code, r²SCAN+rVV10 single point with density of states (9 atoms, 5×5×5 k-mesh, 10×10×10 k-mesh for the density of states, spin-polarised): 1.9 min on 16 vCPUs (Intel Xeon)."]}}